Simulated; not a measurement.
{"formula": "WFe14Si", "space_group": "Cmmm", "property": "magnetic ground state among collinear orders", "method": {"name": "r²SCAN", "program": "dft", "known_error": "On metals of V to Ni other than oxides and halides in our tests, it told rightly whether a magnet has a net moment or is an antiferromagnet in 82 of 96, made strong magnets' net moments 14% too large on average, and gave moments to 13 of 22 that have no magnetic order. Its competing phases and elements may have used any of our builds. Put on one zero, their energies agreed within 0.13 meV per atom in nine of ten, but about one magnetic run in fifty ended in another state."}, "notes": ["The moments are spins alone, and a site's is that within a sphere whose radius is about 0.4 of its atom's shortest bond.", "A label such as Fe1 counts that element's sites, in the structure's order.", "The values with spin–orbit coupling rest on a further run, with no atom moved and the spins started along c. All the others leave it out.", "Moments that are too large can reverse the polarisation's sign, as they do in iron.", "r²SCAN puts the magnetic metals Cr, Fe and Co too low in energy beside many of their compounds, so one that has been made can seem unstable, most of all where that element is among its competing phases.", "In our tests r²SCAN made most magnetic metals' net moments too large, a few by over half. A weak moment can be several times too large, and even a large one may not be real."], "caution": "Some of these results are doubtful; see the notes after them.", "values": {"magnetic_order": "ferrimagnetic", "kind_of_order_is_decided_in_this_method": true, "net_moment_μB_per_formula_unit": 34.11, "magnetisation_T": 2.1, "site_moments_μB": {"W": -0.53, "Fe1": 2.8, "Fe2": 2.71, "Fe3": 2.26, "Fe4": 2.8, "Fe5": 2.75, "Fe6": 2.54, "Si": -0.1}, "spin_polarisation_at_fermi_level_percent": -30, "with_spin_orbit": {"sizes_of_spin_moments_μB": {"W": 0.53, "Fe": {"from": 2.26, "to": 2.82}}, "net_spin_moment_μB_per_formula_unit": 34.37}, "without_it_on_the_same_k_points": {"sizes_of_spin_moments_μB": {"W": 0.54, "Fe": {"from": 2.26, "to": 2.82}}, "net_spin_moment_μB_per_formula_unit": 34.38}, "list_of_orders": [{"order": "parallel spins on Fe1, Fe2, Fe3, Fe4, Fe5 and Fe6 with W opposed", "energy_meV_per_magnetic_atom": 0}, {"order": "spins opposed in none of the Fe1–Fe6 pairs at 2.45 Å, none of the Fe2–Fe6 pairs at 2.46 Å, half of the Fe3–Fe5 pairs at 2.48 Å and none of the Fe3–Fe3 pairs at 2.89 Å", "energy_meV_per_magnetic_atom": 31}, {"order": "spins opposed in none of the Fe1–Fe6 pairs at 2.45 Å, none of the Fe2–Fe6 pairs at 2.46 Å, half of the Fe3–Fe5 pairs at 2.48 Å and all of the Fe3–Fe3 pairs at 2.89 Å", "energy_meV_per_magnetic_atom": 32}, {"order": "spins opposed in all of the Fe1–Fe6 pairs at 2.45 Å, none of the Fe2–Fe6 pairs at 2.46 Å, none of the Fe3–Fe5 pairs at 2.48 Å and none of the Fe3–Fe3 pairs at 2.89 Å", "energy_meV_per_magnetic_atom": 120}]}, "structure": {"cell": {"a": 5.773, "b": 8.104, "c": 8.102}, "sites": [["W", "2a", 0, 0, 0], ["Fe", "2c", 0.5, 0, 0.5], ["Fe", "2d", 0, 0, 0.5], ["Fe", "4e", 0.25, 0.25, 0], ["Fe", "4f", 0.25, 0.25, 0.5], ["Fe", "8n", 0, 0.2523, 0.2486], ["Fe", "8o", 0.2517, 0, 0.2547], ["Si", "2b", 0.5, 0, 0]], "relaxed_in": "r²SCAN", "starting_structure": "a calculated one from the Alexandria database"}, "ground_state": {"method": "r²SCAN", "program": "dft", "energy_above_hull_meV_per_atom": 57}, "notes_on_the_results": {"notes": ["By their coarse meshes of k-points, the list's energies can be several meV off.", "The polarisation is averaged over about 0.1 eV, and is negative since it favours the minority spin.", "This is the lowest state found from 49 collinear starts. The list's distances and energies, per Fe, are from rougher runs with fewer k-points, on the structure relaxed from parallel spins. With the two compared states relaxed and with the full k-points, the best other state whose large spins aren't parallel lies 29 meV per Fe higher. The list leaves out further states, from +95 up."]}}